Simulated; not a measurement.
{"material": "I4₁md TaP(001) on Fd-3m TiW(100) [bcc (100)]", "family": "joints between two conductors", "design": {"substrate": "TiW", "film": "TaP", "fit": 1}, "method": "One abrupt interface between two stoichiometric slabs in vacuum, at 0 K, with the film strained to the substrate. Indices are on the axes of each space group's standard setting. Each crystal was relaxed beforehand in r²SCAN+rVV10 in VASP. The learned potential PET-MAD ranked its faces and endings, and with D3 chose the arrangement, and but for magnetic metals and some other magnets set the film's thinning and inner displacements and each slab's far face, which DFT holds as they are. On earlier builds of our DFT code (PAW, 480 eV, dipole correction), r²SCAN+rVV10 first relaxed up to 6 Å on each side of the interface, and the same atoms of each slab alone, for up to three pairs of endings. The reported pair is the one that then had the highest work of separation less the cost of its two cuts, which is the potential's less what the bare slabs gain in DFT. The (001) of TaP is cut with its metal outermost. Wherever its bare slab's outer plane isn't yet wholly of P, the method starts that slab again with its outer bilayer slid and turned over, so that each Ta lies over an atom of P in the next bilayer, and each P over one of Ta. The film is then joined to the substrate again. PET-MAD, with D3, tries 48 placings of the two relaxed slabs as rigid bodies, and r²SCAN+rVV10 relaxes the best. That cell ends 1.08 J/m² above the first, so the first is reported. In the reported joined cell, TaP's outer plane is still wholly of Ta. The other bare slab is the search's own, and may not be its lowest.", "check_against_measurements": {"summary": "The works were compared with published values for 30 pairs. The 6 pairs of solid elements, whose values rest on estimated surface energies, were 0.27 J/m² off (root mean square), but the 24 of a metal on a carbide, nitride or boride, mostly measured as liquid drops and then raised by 28% (the median by which the solid metals' calculated surface energies exceed their liquids' measured surface tensions), were 1.3 J/m² too high on average, and their differences hardly beat predicting none (1.15 against 1.26 J/m²). The work functions of 41 faces, nearly all of elements, were 0.31 eV off, and 0.11 eV too low on average. Works between other compounds, and the distance, are unchecked. About a fifth of the library was added after this comparison: most of its magnets, ordered alloys and semimetals, every crystal of over 24 atoms, and those with Pr, Nd or a noble gas.", "properties": {"work of separation": {"bar": "missed, with an error in a change of 1.18 J/m², against a bar of 0.45 and 1.44 for predicting no change", "least_change_taken_as_resolved": "1.45 J/m²"}, "contact potential": {"bar": "missed, with an error in a change of 0.41 eV, against a bar of 0.30 and 0.82 for predicting no change", "least_change_taken_as_resolved": "0.45 eV"}}}, "warnings": ["TiW is a small ordered cell, which stands for a crystal whose mixed atoms are usually disordered.", "Nothing tests how far the two crystals would react in time, or whether this interface could be grown. Other faces, endings or oxygen contents can give very different values."], "caution": "Some of these results are doubtful; see the notes after them.", "substrate": {"formula": "TiW", "space_group": "Fd-3m", "lattice_lengths_A": [6.341, 6.341, 6.341], "face": "(100)", "cells_in_the_ending": 1, "outer_planes_before_relaxing": "TiW, TiW at 1.6 Å", "on_the_relaxed_bare_face": "each element's outermost atom lies at a depth of 0.0 Å for Ti and 0.3 Å for W", "bare_work_function_eV": 3.83}, "film": {"formula": "TaP", "space_group": "I4_1md", "lattice_lengths_A": [3.318, 3.318, 11.35], "face": "(001)", "cells_in_the_ending": 1, "outer_planes_before_relaxing": "Ta, P at 0.9 Å, Ta at 2.8 Å", "on_the_relaxed_bare_face": "each element's outermost atom lies at a depth of 0.0 Å for P and 1.0 Å for Ta", "note": "The lattice lengths are the unstrained crystal's, and the bare levels the strained film's.", "bare_work_function_eV": 4.49}, "fit": "2 cells of TaP(001) on 1 of TiW(100), with [110] along [011], in 20.1 Å² and 36 atoms; the film is strained by −4.4% and −4.4% in the plane and +4.4% along its normal", "values": {"work_of_separation_J_per_m2": 5.32, "shortest_distance_across_A": 2.72, "contact_potential_eV": 0.67}, "standard_errors": {}, "definitions": {"work_of_separation_J_per_m2": "The energy to part the interface into two relaxed slabs, with the film still strained.", "shortest_distance_across_A": "The shortest distance between an atom of the substrate and one of the film.", "contact_potential_eV": "The film's work function less the substrate's, on the bare faces that join."}, "search": ["the learned potential PET-MAD, with D3's dispersion, relaxed 32 placings, and has a work of separation of 7.22 J/m² for this one, against its own bare slabs", "TiW ends, before relaxing and in one cell of its face, in TiW, TiW at 1.6 Å", "TaP ends, before relaxing and in one cell of its face, in Ta, P at 0.9 Å, Ta at 2.8 Å", "TiW's indices are on its ordered cell's axes, and its (100) is the (100) face of its parent bcc"], "other_endings": [], "bonding": "shortest distance across 2.72 Å (P–Ti, the film's atom first); contacts within 1.17 times their covalent radii and 0.7 Å of both atoms' shortest: P–Ti 5.0 per nm² at 2.72 Å, P–W 5.0 per nm² at 2.75 Å, Ta–Ti 24.9 per nm² at 2.82–3.23 Å, Ta–W 24.9 per nm² at 2.83–3.27 Å", "structure": {"cell_A": [[4.484, 0.0, 0.0], [0.0, 4.484, 0.0], [0.0, 0.0, 40.32]], "symbols": "Ti W Ti W Ti W Ti W Ti W Ti W Ti W Ti W P Ta P Ta P Ta P Ta P Ta P Ta P Ta P Ta P Ta P Ta", "substrate_atoms": 16, "positions_from_the_learned_potential_A": [[2.25, 0.0, 7.4], [4.48, 2.24, 7.65], [2.24, 2.24, 8.98], [0.0, 4.48, 9.0], [4.48, 2.24, 10.57], [2.24, 4.48, 10.61], [0.0, 0.0, 12.18], [2.24, 2.24, 12.18], [2.24, 0.0, 13.74], [0.0, 2.24, 13.75], [2.25, 2.25, 15.34], [0.0, 0.0, 15.32], [0.0, 2.25, 16.93], [2.24, 0.01, 16.91], [0.0, 0.01, 18.47], [2.24, 2.25, 18.43], [0.0, 0.0, 32.92], [0.0, 2.24, 31.9], [1.12, 1.13, 29.96], [3.37, 1.13, 28.93], [0.0, 2.25, 27.01], [0.0, 0.01, 25.98], [3.36, 1.13, 24.06], [1.12, 1.13, 23.06], [0.0, 0.01, 21.14], [0.0, 2.25, 20.17], [2.24, 2.24, 32.92], [2.25, 0.0, 31.9], [3.37, 3.37, 29.96], [1.13, 3.37, 28.93], [2.24, 0.01, 27.01], [2.24, 2.25, 25.98], [1.12, 3.37, 24.06], [3.36, 3.37, 23.06], [2.24, 2.25, 21.15], [2.25, 0.01, 20.18]], "relaxed_positions_A": [[2.25, 0.0, 7.4], [4.48, 2.24, 7.65], [2.24, 2.24, 8.98], [0.0, 4.48, 9.0], [4.48, 2.24, 10.57], [2.24, 4.48, 10.61], [0.0, 0.0, 12.18], [2.24, 2.24, 12.18], [2.24, 0.0, 13.71], [0.0, 2.24, 13.72], [2.24, 2.25, 15.32], [0.0, 0.0, 15.3], [0.0, 2.25, 16.92], [2.24, 0.0, 16.9], [0.0, 0.01, 18.44], [2.24, 2.25, 18.42], [0.0, 0.0, 33.0], [0.0, 2.24, 31.98], [1.13, 1.12, 30.03], [3.37, 1.12, 29.0], [0.0, 2.25, 27.09], [0.0, 0.01, 26.06], [3.36, 1.13, 24.12], [1.12, 1.13, 23.08], [0.0, 0.01, 21.16], [0.0, 2.25, 20.15], [2.25, 2.24, 33.0], [2.25, 0.0, 31.98], [3.37, 3.37, 30.03], [1.13, 3.37, 29.0], [2.24, 0.01, 27.09], [2.24, 2.25, 26.06], [1.12, 3.37, 24.12], [3.37, 3.37, 23.08], [2.24, 2.25, 21.17], [2.24, 0.01, 20.17]], "largest_force_eV_per_A": 0.027}, "notes_on_the_results": {"warnings": ["TaP has few states at its Fermi level, which its faces, strain or doping can therefore move, and it's calculated without spin–orbit coupling.", "Alone, the slab of TaP has rearranged, moving an atom of Ta by 2.0 Å. Its bare levels are that slab's, and the work is measured against it.", "The new slab is one more start, and not a search of the face's reconstructions, and the second joined cell is one more placing. A lower joined cell would have a higher work, and could have another line-up and dipole. The comparison with measurements had each search's own bare slabs and joined cell, so it doesn't test a work that is found this way."]}, "run_times": ["structure search with the learned potential PET-MAD and D3 (36 atoms): 102 s on 16 vCPUs (AMD EPYC).", "r²SCAN+rVV10 relaxation of a slab in our DFT code, 3 runs (16 to 36 atoms): 28 to 54 s each on 16 vCPUs (AMD EPYC).", "r²SCAN+rVV10 single point of a slab in our DFT code, 3 runs (16 to 36 atoms): 34 to 155 s each on 16 vCPUs (AMD EPYC, Intel Xeon).", "r²SCAN+rVV10 single point of a slab in our DFT code, 2 runs (36 atoms): 102 to 119 s each on 16 vCPUs (AMD EPYC).", "r²SCAN+rVV10 single point of a slab in our DFT code, 3 runs (16 to 20 atoms): 59 to 90 s each on 8 vCPUs (AMD EPYC, Intel Xeon).", "r²SCAN+rVV10 relaxation of a slab in our DFT code, 2 runs (20 to 36 atoms): 49 to 72 s each on 8 vCPUs (AMD EPYC).", "search of a film's placings with the learned potential PET-MAD and D3 (36 atoms): 49 s on 16 vCPUs (Intel Xeon)."]}